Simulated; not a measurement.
{"formula": "FrSb(AsO4)2", "space_group": "P-3", "property": "Mössbauer parameters", "of": {"nucleus": "121Sb"}, "method": {"name": "r²SCAN", "program": "dft", "known_error": "In our tests its isomer shifts missed 16 measured ones by 0.5 mm/s on average, and its quadrupole couplings missed 83 measured ones of various elements, three of them Sb's, by 10% in the median."}, "notes": ["The parameters are for atoms at rest. Velocities are for the γ ray of 37.13 keV. The coupling is eQVzz, for the ground level's tabulated quadrupole moment Q of −543 mb (Stone, IAEA, INDC(NDS)-0833, 2021).", "The isomer shift is against InSb, from the density at the nucleus by a straight line that is fitted to the measured shifts of 16 sites. In our tests that line put InSb itself at +0.47 mm/s, and not at zero. How well it ranks similar crystals hasn't been tested.", "Spin–orbit coupling is left out, which can move the gradients at and beside Sb. In our tests it moved some heavy elements' by next to nothing, and Bi's in Bi₂Se₃ by over half.", "The remaining notes are on the crystal's structure and ground state.", "Nearly all the compounds of Fr from which the hull is built are copies of like elements' compounds, so a missing competing phase is likelier than usual.", "The gap in r²SCAN is typically 20 to 30% too narrow, by our tests."], "structure": {"cell": {"a": 5.004, "c": 9.667}, "sites": [["Fr", "1a", 0, 0, 0], ["Sb", "1b", 0, 0, 0.5], ["As", "2d", "1/3", "2/3", 0.3151], ["O", "2d", "1/3", "2/3", 0.1467], ["O", "6g", 0.0317, 0.3323, 0.3793]], "relaxed_in": "r²SCAN", "starting_structure": "a guess, made by putting other elements into another crystal's structure, with its cell estimated from like compounds, by learned potentials and a fit to DFT's volumes"}, "values": {"sites": {"Sb": {"isomer_shift_mm_per_s": 8.79, "quadrupole_coupling_mm_per_s": 0.33, "Vzz_1e21_V_per_m2": -0.76, "asymmetry": 0, "Vzz_axis": "along c"}}}, "ground_state": {"method": "r²SCAN", "program": "dft", "energy_above_hull_meV_per_atom": 0, "magnetic_order": "none"}, "notes_on_the_results": {"notes": ["By Löwdin's projections, Sb's valence shell holds 0.95 s and 1.69 p electrons, of which the p orbital along the axis of Vzz holds 0.57 electrons, and the two across it 0.56 each on average. These counts move charge from anions to cations, so they compare only between sites with like neighbours, and to about 0.03 electron. In our tests an imbalance of under 0.2 electron followed the gradient poorly. In a few test crystals an s electron was worth about −19 mm/s of shift, and a p electron +1."]}, "run_times": {"this_property": ["r²SCAN single point with electric field gradients (12 atoms, 243 k-points): 29 s on 4 vCPUs (Intel Xeon).", "r²SCAN single point (12 atoms, 243 k-points): 39 s on 4 vCPUs (Intel Xeon).", "Together these used 4.5 vCPU-minutes."]}}